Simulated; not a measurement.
{"material": "amorphous Zr₆₇Y₃₃", "nominal_atomic_percent": {"Y": 33.0, "Zr": 67.0}, "how_its_cells_were_made": "The learned potential PET-MAD-S 1.6 cooled 6 melts of about 100 atoms (starting temperature 1700 to 2000 K) at 14 to 46 K/ps, with its pressure corrected to DFT's, to 45% of their starting temperature, and then to 300 K in a few ps. VASP, in r²SCAN at one k-point, without spin, then relaxed each glass's atoms and volume at 0 K. So fast a quench leaves more disorder than a real glass has, and the composition may really crystallise or unmix.", "cell": "Number 3 of 6. One cell's values scatter about the glass's.", "atoms_in_the_cell": {"Y": 32, "Zr": 65}, "structure": {"method": "A learned potential's quench, relaxed in r²SCAN by VASP.", "cubic_cell_side_angstrom": 13.65, "positions_angstrom": {"Y": [[0.41, 5.52, 7.49], [7.64, 5.41, 2.51], [3.73, 4.88, 12.09], [12.21, 3.43, 5.96], [2.68, 7.12, 5.42], [2.13, 2.6, 10.09], [0.52, 0.19, 4.52], [1.91, 12.36, 7.39], [7.41, 1.24, 12.48], [7.38, 4.81, 12.15], [0.27, 3.49, 12.7], [0.13, 12.29, 1.71], [5.48, 3.28, 1.04], [2.29, 3.3, 4.57], [7.55, 10.81, 8.93], [0.12, 9.81, 5.03], [6.36, 8.08, 10.63], [5.96, 5.21, 5.62], [12.12, 8.28, 12.36], [3.51, 6.93, 9.3], [2.56, 1.63, 1.65], [3.74, 10.08, 5.78], [10.98, 1.64, 11.72], [5.62, 7.11, 0.43], [5.76, 11.83, 11.68], [9.85, 3.71, 0.63], [0.01, 5.9, 3.71], [3.52, 4.25, 7.57], [10.76, 0.08, 1.1], [12.99, 2.6, 2.16], [12.5, 11.82, 12.16], [10.65, 10.36, 1.12]], "Zr": [[1.35, 7.09, 13.18], [7.72, 11.95, 0.69], [11.03, 5.13, 8.76], [10.6, 7.3, 2.74], [13.21, 10.91, 9.28], [3.73, 9.2, 12.0], [3.42, 12.47, 0.31], [7.06, 2.58, 7.2], [4.22, 5.51, 3.04], [2.65, 10.93, 2.88], [11.24, 10.35, 7.21], [8.4, 2.92, 4.67], [9.21, 12.12, 11.93], [5.4, 8.21, 3.77], [9.18, 6.97, 10.31], [4.13, 1.37, 6.85], [8.39, 7.37, 4.84], [9.21, 12.65, 6.6], [9.05, 5.03, 6.66], [8.07, 9.49, 12.85], [8.67, 3.15, 9.77], [13.57, 0.19, 9.85], [6.76, 5.43, 8.85], [6.84, 0.17, 5.08], [3.86, 10.22, 9.08], [8.73, 12.28, 3.35], [7.29, 10.17, 5.63], [5.71, 11.27, 3.49], [7.38, 0.38, 9.14], [11.53, 7.06, 5.9], [10.64, 4.54, 3.63], [2.76, 8.01, 2.13], [10.37, 9.6, 4.43], [5.68, 0.1, 1.97], [12.31, 5.8, 0.79], [7.91, 9.12, 2.33], [5.95, 8.07, 7.3], [0.26, 5.79, 10.56], [5.34, 12.34, 7.13], [1.03, 1.83, 7.28], [4.1, 0.07, 9.57], [11.97, 7.94, 8.97], [12.75, 2.97, 9.33], [1.27, 8.8, 10.67], [10.09, 1.86, 7.62], [10.98, 5.11, 11.71], [1.14, 8.68, 7.84], [5.58, 2.81, 10.02], [12.27, 13.42, 6.98], [3.92, 1.36, 12.36], [9.42, 6.92, 13.52], [11.52, 12.05, 4.39], [9.07, 8.15, 7.55], [10.39, 13.0, 9.44], [1.47, 10.07, 13.61], [2.03, 4.94, 1.4], [3.72, 13.48, 4.38], [13.39, 8.57, 1.9], [2.14, 11.85, 11.08], [5.42, 2.43, 4.14], [8.12, 1.52, 2.18], [5.19, 10.02, 0.88], [0.93, 0.45, 12.8], [10.24, 9.93, 10.25], [10.7, 1.07, 4.32]]}}, "density": {"method": "The volume that VASP's r²SCAN gave after the learned potential's quench.", "known_error": "Against 31 measured amorphous metals it was 3% high on average, and its root-mean-square error in a change was 9%.", "g_per_cm3": 5.73}, "resistivity": {"method": "Calculated by the Kubo–Greenwood formula, in r²SCAN without spin, by our plane-wave PAW DFT code, at 500 eV on a shifted 3×3×3 mesh. The formula's delta function is broadened to a half-width of 0.1 eV at 1/e of its height. The conductivity is averaged over the axes. The structure is VASP's relaxed one, with no thermal motion, so the temperature enters only by the Fermi function. Spin–orbit coupling, localisation beyond the cell, and a real sample's impurities, voids and surfaces are left out.", "known_error": "It narrowly missed our bar on 93 measured amorphous metals with under 40% of Mn, Fe and Co. It was about 10% low on average, and the root-mean-square error of the logarithm was 26% (32% among films), against 53% for one constant. By a split made afterwards, the 71 that are based on transition metals give 21% against 28%, with 83% of clearly different pairs in the right order, where our bar is 85%. All ten that measure over 300 µΩ cm came out at 0.4 to 0.7 of that. Only one of the 93 held nitrogen, and none was a boride or phosphide of an early transition metal.", "cautions": ["Some of these results are doubtful; see the notes after them."], "at_300_k_microohm_cm": 179.0, "at_other_broadenings_microohm_cm": {"0.05 eV": 184.0, "0.2 eV": 172.0, "0.4 eV": 167.0}, "notes_on_the_results": {"cautions": ["In this cell, the program found no broadening at which the conductivity is level at 300 K.", "Among the checked alloys that were calculated at 100 to 200 µΩ cm, one constant did as well as this method (22%), so a small difference from another such alloy may not be real."]}}, "density_of_states": {"method": "Our sums over the same levels, in r²SCAN without spin, by our plane-wave PAW DFT code, each broadened by exp(−x²/s²) with s = 0.15 eV, and counting both spins.", "known_error": "It wasn't checked against measurements. A measured Sommerfeld coefficient is larger than the bare one, by the electrons' coupling to vibrations and spins.", "at_the_fermi_level_per_ev_and_atom": 1.2}, "run_times": ["r²SCAN ground state and Kubo–Greenwood sums in our DFT code (97 atoms): 481 s on 16 vCPUs (AMD EPYC)."]}